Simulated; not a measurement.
{"formula": "Zr2Ag3Au2", "space_group": "Cmmm", "property": "Bader charges", "method": {"name": "r²SCAN, with Bader's analysis of the density", "program": "our DFT code", "known_error": "In our tests on over 100 crystals, our DFT code's and VASP's mean charges of an element differed by 0.01 e in the median, and by about 0.3 e at most, in perchlorates, where our DFT code's match a calculation with all the electrons."}, "notes": ["A Bader charge is not an oxidation state: in a salt it's usually smaller, and in an alloy it also counts how the atoms share the space.", "Our own script averages the atoms' charges, and gives any maximum of the density on a bond between two like atoms of a non-metal or metalloid to those atoms.", "Electrons between the atoms, as in an electride, count as an atom's unless the density has a maximum there.", "The values leave out spin–orbit coupling."], "values": {"mean_charges_e": {"Zr": 1.4, "Ag": -0.3, "Au": -0.95}, "mean_basin_volumes_Å3": {"Zr": 15.2, "Ag": 19.5, "Au": 20.8}}, "structure": {"cell": {"a": 4.503, "b": 19.918, "c": 2.909}, "sites": [["Zr", "4i", 0, 0.1533, 0], ["Ag", "2a", 0, 0, 0], ["Ag", "4j", 0, 0.4311, 0.5], ["Au", "4j", 0, 0.2901, 0.5]], "relaxed_in": "r²SCAN", "starting_structure": "a calculated one from the Alexandria database"}, "ground_state": {"method": "r²SCAN", "program": "our DFT code", "energy_above_hull_meV_per_atom": 96, "magnetic_order": "none"}, "run_times": {"this_property": ["Our DFT code, r²SCAN single point with Bader charges (7 atoms, 672 k-points): 24 s on 4 vCPUs (AMD EPYC)."]}}